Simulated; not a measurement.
{"formula": "Mn3In2F8", "space_group": "C2/m", "property": "band gap", "method": {"name": "HSE06, without phonons or spin–orbit coupling", "program": "dft", "known_error": "We have no test on such magnets, and in our tests on 44 magnetic insulators of 3d metals HSE06 missed the measured gap by 0.7 eV on average."}, "notes": ["Whether the gap is direct is judged in the zone of the magnetic cell, which is twice as large as the crystal's primitive cell and folds its bands.", "Excitations within a partly filled d shell can absorb light far below this gap.", "HSE06 with spin–orbit coupling isn't set up here for magnets.", "Spin–orbit coupling, which is left out, may change this gap.", "The remaining notes are on the crystal's structure and ground state.", "r²SCAN+U+rVV10 can choose the wrong magnetic order, or give one to a crystal that really has none."], "caution": "The crystal's structure or ground state is in some doubt; see the notes after the results.", "values": {"band_gap_eV": 3.72, "gap_type": "indirect", "least_direct_gap_eV": 3.91, "band_gap_with_spin_orbit_eV": null, "sizes_of_the_largest_moments_within_atomic_spheres_μB": {"Mn": 4.26}}, "structure": {"cell": {"a": 13.932, "b": 6.368, "c": 5.527, "beta": 108.97}, "sites": [["Mn", "2a", 0, 0, 0], ["Mn", "4h", 0, 0.2587, 0.5], ["In", "4i", 0.3064, 0, 0.8455], ["F", "4i", 0.0775, 0, 0.3972], ["F", "4i", 0.4095, 0, 0.5707], ["F", "8j", 0.0812, 0.2463, 0.8957]], "relaxed_in": "r²SCAN+U+rVV10 (U = 1.7 eV on Mn)", "starting_structure": "a calculated one from the Alexandria database"}, "ground_state": {"method": "r²SCAN+U+rVV10", "program": "dft", "energy_above_hull_meV_per_atom": 88, "band_gap_eV": 3.05, "magnetic_order": "antiferromagnetic", "kind_of_order_is_decided_in_this_method": false}, "notes_on_the_results": {"notes": ["The remaining notes are on the crystal's structure and ground state.", "The magnetic order is undecided, since the lowest states are too close to rank with confidence.", "The gap depends on the order: in r²SCAN+U+rVV10 and on the same k-points, another state, with a net moment of 15.0 μB per formula unit, has a gap that is 0.15 eV narrower."]}, "run_times": {"this_property": ["HSE06 single point with band energies (26 atoms, 18 k-points, bands at 9 k-points, spin-polarised): 2.0 min on 16 vCPUs (AMD EPYC)."]}}